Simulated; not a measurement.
{"formula": "LaYAc2O6", "space_group": "P2_1/c", "property": "orbital make-up of the electronic states", "method": {"name": "r²SCAN, with Löwdin's projections of the states", "program": "our DFT code", "known_error": "In our tests on 61 crystals, our DFT code and VASP agreed within 0.05 eV on a centre and 1 point on a share nine times in ten, but another choice of orbitals often changes a share by 10 to 60% of itself, and typically moves a centre by 0.1 eV, or by 0.3 for an early metal's d and 0.7 for a metal's p."}, "notes": ["Our DFT code projects the states on free atoms' orbitals, made orthogonal by Löwdin's method, and our own script averages over energy, so counts and shares are approximate.", "A shell's centre is the mean energy of the middle 80% of its filled states, over all its element's atoms, and its marks are the means around their 10% and 90% points. Its count includes its share of the bonds, so a formally empty shell has one too.", "What a shell has below the lowest energy that is counted, as in the 2s bands of N, O and F, is left out, so its count can be short.", "Energies are from the valence-band top, and states are counted down to −12 eV. A shell may have gaps between its marks, so its centre is a mean and needn't be a level. Weight in a distant band can pull a mark far out, and the centre too.", "The shares of the highest filled and the lowest empty state are means over any states that are degenerate with them. Those within 0.3 eV can differ, since a flatter band nearby can outweigh that state.", "The d shells of La, Y and Ac are wide enough to take in part of the neighbours' states, so their weight in the filled states can be too high.", "The f shell of La is empty in the free atom, so its count is mixed in from other states, and its weight in the filled states depends much on the projection.", "The f shell of Ac is empty in the free atom, so its count is mixed in from other states, and its weight in the filled states depends much on the projection.", "r²SCAN puts the empty f levels of Ac too low, so their share of the lowest empty states can be too high.", "The values leave out spin–orbit coupling.", "The remaining notes are on the crystal's structure and ground state.", "The gap in r²SCAN is typically 20 to 30% too narrow, by our tests."], "caution": "Some of these results are doubtful; see the notes after them.", "values": {"filled_shells": {"La 5d": {"electrons_per_atom": 1.2, "centre_eV": -1.84, "lower_mark_eV": -2.6, "upper_mark_eV": -0.8}, "La 4f": {"electrons_per_atom": 0.3, "centre_eV": -0.86, "lower_mark_eV": -2.0, "upper_mark_eV": -0.2}, "Y 4d": {"electrons_per_atom": 1.2, "centre_eV": -1.78, "lower_mark_eV": -2.5, "upper_mark_eV": -0.8}, "Ac 6d": {"electrons_per_atom": 1.1, "centre_eV": -1.68, "lower_mark_eV": -2.5, "upper_mark_eV": -0.7}, "Ac 5f": {"electrons_per_atom": 0.4, "centre_eV": -1.16, "lower_mark_eV": -2.3, "upper_mark_eV": -0.4}, "O 2p": {"electrons_per_atom": 4.8, "centre_eV": -1.21, "lower_mark_eV": -2.3, "upper_mark_eV": -0.3}}, "shares_within_0.3_eV_of_the_valence_band_top_percent": {"O 2p": 88, "Ac 6d": 2, "Ac 5f": 2, "La 4f": 1, "Y 4d": 1, "the rest": 6}, "shares_within_0.3_eV_of_the_conduction_band_bottom_percent": {"Ac 5f": 6, "Ac 6d": 6, "La 5d": 5, "O 2p": 4, "Y 4d": 1, "the rest": 78}, "shares_of_the_highest_filled_state_percent": {"O 2p": 89, "Ac 6d": 2, "La 4f": 1, "Y 4d": 1, "La 5d": 1, "the rest": 7}, "shares_of_the_lowest_empty_state_percent": {"Ac 5f": 6, "Ac 6d": 4, "La 5d": 3, "O 2p": 2, "Y 4d": 1, "the rest": 85}}, "structure": {"cell": {"a": 6.102, "b": 6.311, "c": 10.732, "beta": 124.36}, "sites": [["La", "2a", 0, 0, 0], ["Y", "2d", 0.5, 0, 0.5], ["Ac", "4e", 0.2649, 0.0492, 0.7482], ["O", "4e", 0.13, 0.0625, 0.2596], ["O", "4e", 0.2691, 0.6892, 0.0668], ["O", "4e", 0.3864, 0.2039, 0.0739]], "relaxed_in": "r²SCAN", "starting_structure": "a calculated one from the Alexandria database"}, "ground_state": {"method": "r²SCAN", "program": "our DFT code", "energy_above_hull_meV_per_atom": 41, "magnetic_order": "none"}, "notes_on_the_results": {"notes": ["The rest of the states lies in shells that aren't named, such as most elements' outer s, or in no orbital, as between the atoms. At the conduction-band bottom it is so large that the named shells are a poor description. Most metals' empty p shells aren't projected on, so their neighbours' counts and shares take in part of that weight."]}, "run_times": {"this_property": ["Our DFT code, r²SCAN single point with density of states (20 atoms, 48 k-points, 567-point k-mesh for the density of states): 87 s on 16 vCPUs (Intel Xeon)."]}}